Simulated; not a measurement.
{"formula": "YbIrGe3", "space_group": "I4mm", "property": "optical response and colour of a metal", "method": {"name": "r²SCAN", "program": "dft", "known_error": "In our tests on 21 metals, its reflectance near 633 nm missed the measured one by 4 percentage points in the median, but by 19 to 28 in copper, TiN and AuAl₂, and in an earlier test by 38 in VN."}, "notes": ["The spectrum is that of independent particles, without local fields or spin–orbit coupling. The free electrons' damping isn't calculated, but taken as 0.1 eV. The transitions between bands are smeared by 0.1 eV, and their lifetimes, which would smooth peaks and dips, are left out.", "A reflectance is a flat surface's at normal incidence, and the colour is that of its mirror reflection in daylight. They and ε are means over polarisations. The film is free-standing and has that mean ε, and the sunlight is AM1.5G. The sphere is far smaller than the wavelength, and a value for a range is a mean over photon energy.", "Correlation, which makes the electrons of a narrow f band heavier, is left out, so the real plasma energies are probably lower. r²SCAN misplaces the f levels of Yb, so the transitions from or to them are unreliable.", "The lowest plasmon is taken as the first energy at which ε₁ rises through zero with an ε₂ under 2, or under 5 if that zero is sharp. The strongest peak of energy loss can lie far higher. Over 8 eV ε₁ often grazes zero, so the plasmon can be many eV wide, and another zero could have counted. Its energy hasn't been tested against measurement.", "The remaining notes are on the crystal's structure and ground state.", "r²SCAN binds trivalent Yb too weakly, by about 0.6 eV for each Yb atom beyond its usual error, and divalent YbCl₂ by 0.4, in our tests against measurement. It also puts Yb's filled 4f levels too high, which narrows the gap of a compound of divalent Yb or closes it."], "caution": "The crystal's structure or ground state is in some doubt; see the notes after the results.", "values": {"unscreened_plasma_energy_of_free_electrons_eV": 3.55, "least_unscreened_plasma_energy_over_polarisations_eV": 3.31, "polarisation_of_plasmon_and_onset": "along c", "lowest_plasmon_eV": 17.54, "interband_onset_eV": null, "reflectance_percent": {"450 nm": 49, "550 nm": 53, "633 nm": 60, "650 nm": 61}, "permittivity_at_633_nm": {"ε1": -8.1, "ε2": 22}, "interband_ε2": {"0.5 eV": 70, "0.75 eV": 51, "1 eV": 36, "1.25 eV": 31, "1.5 eV": 30, "2 eV": 20, "3 eV": 15, "5 eV": 9.4}, "plasmonic_quality_−ε1/ε2_at_633_nm": 0.36, "colour_CIELAB": {"L*": 78, "a*": 4, "b*": 5, "C*": 7}, "sunlight_absorbed_by_an_opaque_piece_percent": 42, "daylight_through_a_10_nm_film_percent": 28, "width_of_hyperbolic_range_eV": 0.0, "absorption_of_a_small_sphere_in_water_um2_per_um3": {"400 to 700 nm": 15, "700 to 1350 nm": 4.8}, "mean_interband_ε2_from_800_to_2500_nm": 42}, "structure": {"cell": {"a": 4.373, "c": 9.983}, "sites": [["Yb", "2a", 0, 0, 0], ["Ir", "2a", 0, 0, 0.3475], ["Ge", "2a", 0, 0, 0.5835], ["Ge", "4b", 0, 0.5, 0.2404]], "relaxed_in": "r²SCAN", "starting_structure": "a calculated one from the Open Quantum Materials Database"}, "ground_state": {"method": "r²SCAN", "program": "dft", "energy_above_hull_meV_per_atom": 24, "magnetic_order": "none"}, "notes_on_the_results": {"notes": ["The free electrons' plasma energy is 3.55 eV (3.3 across c and 4.0 along c). The plasmon is given for light polarised along c, where the crystal conducts best. That polarisation's ε₁ first rises through zero at 1.71 eV, but with an ε₂ of 16 that is too damped to count as a plasmon. The lowest zero that is sharp, or has little loss, is the plasmon at 17.54 eV.", "Up to 8 eV, the mean ε₂ of the transitions between bands has a local peak of 71 at 0.5 eV. For light polarised along c, the ε₂ of the transitions between bands is already over 1 at 0.3 eV, the lowest energy that is looked at, so no onset is given. A clear window, in which it stays under 1 just above the plasmon, is looked for only where the plasmon lies under 5 eV.", "At 633 nm, by axis, ε is −13 + 27i across c and 1.6 + 13i along c. Depending on the polarisation, it reflects 68% across c and 45% along c, a contrast of 24 points by the unrounded values.", "The absorption of a small sphere of it in water has no strong, clear peak between 0.5 and 5 eV, but rises to 52 μm² per μm³ by 5 eV. The sphere's plasmon needs ε₁ near −3.5 and a small ε₂.", "From 0.38 eV to 1.68 eV, ε₁ is negative for one polarisation and positive for another, and that is the widest of several such stretches. But to count as hyperbolic it has to be larger in size than ε₂ in both, and no such range is 0.05 eV wide. Within that stretch it comes nearest at 1.38 eV, where ε is 5.9 + 35i across c and −3.6 + 21i along c.", "The remaining notes are on the crystal's structure and ground state.", "Spin–orbit coupling takes the ground state's density of states at the Fermi level from 0.44 to 0.78 per eV per atom. So large a change may come from a sharp peak, and is then unreliable."]}, "run_times": {"this_property": ["r²SCAN single point with independent-particle optics (5 atoms, 600 k-points, 81 bands, k·p interpolation between the k-points): 1.9 min on 4 vCPUs (Intel Xeon)."]}}